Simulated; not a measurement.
{"title": "an adsorbed TiF taking F from the terrace, and leaving as TiF₂, on Ti(0001) with 9 F on the cell's terrace", "sort": "a metal adatom's uptake of a ligand, and its desorption", "process": "chemical etching, by neutral molecules or atoms in a vacuum, with no ions, light or solvent", "equation": "*TiF + *F → TiF₂(g)", "notation": "A star marks an atom or group that is bound to the metal, and (g) one molecule in the gas. The adatom is written with every ligand that touches it, whether or not that also touches the terrace.", "surface": "Ti(0001), with one Ti adatom as *TiF, and 9 further F on the terrace in each cell (7.6 per nm²). A learned potential relaxed 240 arrangements, and DFT 3 of the lowest that have just those ligands on the adatom, a further F near it and a whole terrace. The lowest that kept those ligands and the terrace in DFT began the search for paths. But the energies count from a form that r²SCAN+rVV10 puts about 0.15 eV lower. It came from a later check, which compared the minima that DFT had already met with any new ones that a learned potential proposed and DFT relaxed, with the further F at any distance. Another may be lower still.", "series": [{"series": "A metal's adatom takes a ligand from the terrace and desorbs (the element that it takes: F; the atoms of that element that it already has: 1; its other ligands, which are O atoms: 0; the atoms of that element on the cell's terrace: 9)", "what_changes": "the metal and its face", "here": "Ti on Ti(0001)"}, {"series": "A metal's adatom takes a ligand from the terrace and desorbs (the metal and its face: Ti on Ti(0001); the element that it takes: F; its other ligands, which are O atoms: 0; the atoms of that element on the cell's terrace: 9)", "what_changes": "the atoms of that element that it already has", "here": 1}, {"series": "A metal's adatom takes a ligand from the terrace and desorbs (the metal and its face: Ti on Ti(0001); the element that it takes: F; the atoms of that element that it already has: 1; its other ligands, which are O atoms: 0)", "what_changes": "the atoms of that element on the cell's terrace", "here": 9}], "method": {"slab": "The slab was cut from the bulk crystal, with 4 atomic layers. The lowest 2 are held at the bulk's places. For this record DFT relaxed all but the 32 held atoms of the slab's 75 (Ti₆₅F₁₀), in a periodic cell of 11.71 by 11.71 Å at 120° (1.19 nm²) that is 22.5 Å high.", "dft": "Plane-wave PAW DFT, with a cutoff of 570 eV (around which the plane waves fade out), a 3×3 mesh of k-points centred on Γ, Gaussian smearing of 0.2 eV and a dipole correction. Each gas is one molecule in a box, at the same cutoff. Structures were converged on r²SCAN+rVV10's own forces, to 0.03 eV/Å unless a doubt says otherwise, by our optimiser, in which a learned potential only chooses the next point. Each energy is then a single point with a search for lower electronic states, magnetic ones included. That search keeps the metal's magnetic order.", "search": "Paths were searched with the potential PET-MAD (PET-MAD-S 1.6, learned from r²SCAN without spin), with D3(BJ) added. From 6 choices of reacting atoms it relaxed 380 poses with the bonds half made, tried to climb from 7 of them to saddles, and drove the bonds from 40 other starts, and found 47 paths, repeats included. The choices were of these sorts: with F pulled along the terrace; with F pulled off the terrace. 3 of the lowest paths were then tried in DFT. The record gives the lowest, preferring those without side reactions. Each saddle has a negative curvature in DFT, and was followed down on both sides. A lower path, or another reaction altogether, may exist. Beside those counts, a second search from 46 new starts, with another learned potential, offered DFT two further paths. A further search with the first potential set a terrace's F down all around the group, and pulled it in from 4 places where it came to rest. That gave no path, or none that looked clearly better, for DFT to follow. The path leaves out a move of over 1 Å on the terrace. So a learned potential tried 234 hops, turns and uptakes, in search of a whole route, with any minima that the terrace's symmetry or an exchange of like atoms relates taken as one. DFT sized 2 routes, by a few steps of relaxation at new minima, and across the proposed modes of new saddles.", "zero_point_terms": "They are harmonic, from the vibrations of 8 atoms at and around the reacting bonds, with all the others held.", "warnings": "The optimiser's points go through the program's interface for dynamics, which can warn of a trajectory's energy whenever the search jumps to an unrelated structure. A real change of electronic state at a given structure shows against its single point, and is then listed as a doubt."}, "known_errors": ["This sort of step hasn't been checked against measurements. In a related check of 14 measured bonds of H, O, Cl and I atoms to metals, r²SCAN+rVV10 overbound by a mean 12% (28% in the four with a halogen), where RPBE erred by 5%.", "In 25 such steps whose site and path were searched again, from other seeds and harder, the barrier moved by a mean 0.09 eV (16%). It fell by 0.1 to 0.2 eV in four, and rose by 0.1 to 0.5 eV in six. ", "Energies are electronic ones, extrapolated to no smearing, with no zero-point, thermal or entropy terms and no spin–orbit coupling. They hold for this slab and coverage, and the slab's size wasn't varied for this case.", "The adatom stands for one that a step edge, an ion or earlier etching has supplied, and the cost of making it isn't included. Real metals often etch through a thicker reacted layer, or as dimers and trimers, which weren't calculated."], "doubts": ["The leaving molecule has an open shell, for which semilocal DFT without spin–orbit coupling is less sure. That bears only on the energies to the gas.", "Some of these results are doubtful; see the notes after them."], "reacting_bonds": {"mechanism_searched": "The adatom binds one more F, which may also stay bound to the terrace. The path ends at the adsorbed TiF₂, if that has a minimum, and the desorption is then given only as an energy.", "bonds_to_form": ["Ti65–F68"], "bonds_free_to_break_or_stay": ["Ti51–F68", "Ti52–F68"]}, "outcome": "One saddle was found on the path. The step's largest rise is from the surface before the step to the products apart. The barrier counts from before a move of 1.7 Å to the path's start, whose own saddle wasn't located. At the path's end the new ligand is on 2 terrace atoms.", "values": [{"quantity": "barrier", "definition": "The energy of the saddle less that of the surface before the step. The path itself starts 0.17 eV above the latter, and no saddle between those two was converged.", "eV": {"r²SCAN+rVV10": 0.78, "rev-vdW-DF2": 0.43, "RPBE": 0.44}, "agreement": "The slab's 2 methods with dispersion span 0.35 eV, or 45% of r²SCAN+rVV10's value.", "zero_point_term_to_add_eV": {"r²SCAN+rVV10": -0.03}}, {"quantity": "reverse barrier", "definition": "The energy of the saddle less that of the path's end.", "eV": {"r²SCAN+rVV10": 0.25, "rev-vdW-DF2": 0.22, "RPBE": 0.19}, "agreement": "The slab's 2 methods with dispersion span 0.03 eV, or 12% of r²SCAN+rVV10's value.", "zero_point_term_to_add_eV": {"r²SCAN+rVV10": -0.01}}, {"quantity": "largest rise", "definition": "Each method's own largest rise from one state to a later one, between the reactants and the products, among the states that it calculated. In r²SCAN+rVV10 it's from the surface before the step to the products apart.", "eV": {"r²SCAN+rVV10": 4.44, "rev-vdW-DF2": 4.29, "RPBE": 3.15}, "agreement": "The slab's 2 methods with dispersion span 0.15 eV, or 3% of r²SCAN+rVV10's value.", "zero_point_term_to_add_eV": {"r²SCAN+rVV10": -0.05}}, {"quantity": "reaction energy", "definition": "The energy of the products apart less that of the surface before the step. It's negative where the step releases energy. The surface after is the lowest of 3 relaxed forms.", "eV": {"r²SCAN+rVV10": 4.44, "rev-vdW-DF2": 4.29, "RPBE": 3.15}, "agreement": "The slab's 2 methods with dispersion agree on the sign, and span 0.15 eV, or 3% of r²SCAN+rVV10's value. RPBE, without dispersion, has the same sign as r²SCAN+rVV10.", "zero_point_term_to_add_eV": {"r²SCAN+rVV10": -0.05}}, {"quantity": "reaction energy before anything leaves", "definition": "The energy of the path's end less that of the surface before the step. The path's end may not be the adsorbed product's lowest form.", "eV": {"r²SCAN+rVV10": 0.54, "rev-vdW-DF2": 0.22, "RPBE": 0.24}, "zero_point_term_to_add_eV": {"r²SCAN+rVV10": -0.02}}, {"quantity": "desorption energy of what leaves", "definition": "The energy of the products apart less that of the path's end. It includes the surface's relaxation afterwards, and no barrier to it was searched for. The path's end may not be the adsorbed product's lowest form.", "eV": {"r²SCAN+rVV10": 3.9, "rev-vdW-DF2": 4.07, "RPBE": 2.9}, "agreement": "The slab's 2 methods with dispersion agree on the sign, and span 0.17 eV, or 4% of r²SCAN+rVV10's value. RPBE, without dispersion, has the same sign as r²SCAN+rVV10.", "zero_point_term_to_add_eV": {"r²SCAN+rVV10": -0.03}}, {"quantity": "reaction energy to the lowest adsorbed product found", "definition": "The energy of the lowest adsorbed product of a separate search, to which no path was calculated, less that of the surface before the step. In it the adatom is on 5 terrace atoms, and has F at 1.99 Å (on 2 terrace atoms) and F at 2.01 Å (on 2 terrace atoms).", "eV": {"r²SCAN+rVV10": 0.33, "rev-vdW-DF2": 0.02, "RPBE": 0.14}}, {"quantity": "desorption energy from the lowest adsorbed product found", "definition": "The energy of the products apart less that of this adsorbed product. No barrier to it was searched for.", "eV": {"r²SCAN+rVV10": 4.11, "rev-vdW-DF2": 4.26, "RPBE": 3.0}, "agreement": "The slab's 2 methods with dispersion agree on the sign, and span 0.15 eV, or 4% of r²SCAN+rVV10's value. RPBE, without dispersion, has the same sign as r²SCAN+rVV10."}], "rate_constants": {"about": "log₁₀ of rates in s⁻¹ over one saddle at one site, by harmonic transition-state theory. Each takes its method's energies, and r²SCAN+rVV10's quantum vibrations of the atoms that the zero-point terms cover, with those under 50 cm⁻¹ raised to that. The spread is that of the methods with dispersion. It isn't the whole error, since tunnelling, other paths, anharmonic motion and the other atoms' entropy are left out. None is given where a barrier is too low for the theory, or from a molecule that the method binds by under 3kT. They haven't been checked against measurements, and aren't rates of growth or etching.", "tables": [{"of": "From the surface before the step over the saddle. The products lie above this saddle, so the whole step can be far slower.", "rates": [{"celsius": 25, "log10_per_second": {"r²SCAN+rVV10": 0.0, "rev-vdW-DF2": 5.9, "RPBE": 5.8}, "spread_in_decades": 5.9}, {"celsius": 250, "log10_per_second": {"r²SCAN+rVV10": 5.6, "rev-vdW-DF2": 9.0, "RPBE": 8.9}, "spread_in_decades": 3.4}, {"celsius": 600, "log10_per_second": {"r²SCAN+rVV10": 8.6, "rev-vdW-DF2": 10.6, "RPBE": 10.6}, "spread_in_decades": 2.0}]}, {"of": "Backwards from the path's end over the saddle.", "rates": [{"celsius": 25, "log10_per_second": {"r²SCAN+rVV10": 8.3, "rev-vdW-DF2": 8.8, "RPBE": 9.2}, "spread_in_decades": 0.5}, {"celsius": 250, "log10_per_second": {"r²SCAN+rVV10": 10.1, "rev-vdW-DF2": 10.4, "RPBE": 10.6}, "spread_in_decades": 0.3}, {"celsius": 600, "log10_per_second": {"r²SCAN+rVV10": 11.1, "rev-vdW-DF2": 11.2, "RPBE": 11.4}, "spread_in_decades": 0.1}]}]}, "notes": ["In the surface after the step the other adsorbed F atoms are in the lowest arrangement that was relaxed for this record, so the energies to the gas include their rearranging.", "rev-vdW-DF2's values are less sure, since the program warned of the surface before the step, the saddle, the path's end and the surface after the step (unconfirmed state).", "In rev-vdW-DF2 the atoms' moments differ much from r²SCAN+rVV10's in the surface before the step, the saddle, the path's end and the surface after the step.", "In RPBE the atoms' moments differ much from r²SCAN+rVV10's in the surface before the step, the saddle, the path's end and the surface after the step."], "states": {"about": "All of these are r²SCAN+rVV10's, unless a key names another method. An atom's number is its place in the cell, and a bonded neighbour is any atom within about 1.3 times the sum of the covalent radii, which at a saddle can be a mere contact. Energies count from the surface before the step, with any arriving gas far away. An imaginary wavenumber is from DFT's curvature along a direction that the optimiser's model gave, so its size is a lower limit. Bader's charges are left out where their basins were doubtful, and on a slab with covalent bonds between like atoms, where their signs can mislead. Löwdin's are on another scale, and are too positive by the electrons that their orbitals miss, as their mean shows. Atoms' moments are Hirshfeld's. Where a molecule has no bound empty level, its LUMO is a state of its box. A d band's centre is taken from 10 eV below the Fermi level to 5 eV above. The dipole is the whole cell's, and is positive where its positive end is on top.", "in_order": [{"state": "the surface before the step", "is": "a minimum", "energy_eV": 0.0, "lengths_Å": {"Ti65–F68": 4.52, "Ti51–F68": 2.09, "Ti52–F68": 2.06}, "bonded_neighbours_Å": {"Ti51": "F72 2.09, F68 2.09, 9 Ti at 2.77 to 3.04", "Ti52": "F73 2.06, F68 2.06, 9 Ti at 2.74 to 2.99", "Ti65": "F66 2.24, Ti60 2.40, Ti59 2.85, Ti55 2.86", "F68": "Ti52 2.06, Ti51 2.09, Ti56 2.12"}, "loewdin_charges_e": {"Ti51": 0.47, "Ti52": 0.48, "Ti65": 0.35, "F68": -0.51, "mean of all atoms": 0.14}, "moments_muB": {"cell": 21.49, "Ti51": -0.08, "Ti52": -0.12, "Ti65": 1.73, "F68": -0.01}, "work_function_eV": 3.66, "d_band_centres_from_the_fermi_level_eV": {"Ti51": 0.96, "Ti52": 0.95, "Ti65": 1.29}, "cell's_moment_by_method_muB": {"r²SCAN+rVV10": 21.5, "rev-vdW-DF2": 11.8, "RPBE": 17.9}, "dipole_e_Å": 0.29}, {"state": "the path's start", "is": "a minimum", "energy_eV": 0.17, "lengths_Å": {"Ti65–F68": 3.83, "Ti51–F68": 2.09, "Ti52–F68": 2.06}, "other_bonds_since_the_reactants": "Ti54–Ti65 formed, and Ti55–F66 and Ti60–Ti65 parted"}, {"state": "the saddle", "is": "a saddle", "energy_eV": 0.78, "lengths_Å": {"Ti65–F68": 2.6, "Ti51–F68": 2.08, "Ti52–F68": 3.05}, "angles_deg": {"Ti51–F68–Ti65": 87, "Ti52–F68–Ti65": 147}, "imaginary_wavenumber_per_cm": 168, "bonded_neighbours_Å": {"Ti51": "F68 2.08, F72 2.11, 10 Ti at 2.79 to 3.24", "Ti52": "F73 2.03, 9 Ti at 2.71 to 3.08", "Ti65": "F66 2.04, Ti55 2.26, Ti59 3.10, Ti60 3.16, Ti56 3.19, Ti51 3.24, Ti54 3.27, Ti50 3.33", "F68": "Ti56 2.07, Ti51 2.08"}, "loewdin_charges_e": {"Ti51": 0.53, "Ti52": 0.37, "Ti65": 0.49, "F68": -0.55, "mean of all atoms": 0.14}, "moments_muB": {"cell": 19.29, "Ti51": -0.21, "Ti52": -0.22, "Ti65": 1.26, "F68": 0.0}, "work_function_eV": 3.8, "dipole_e_Å": 0.2, "other_bonds_since_the_reactants": "Ti50–Ti65 and Ti54–Ti65 formed, and Ti55–F66 and Ti60–Ti65 parted"}, {"state": "the path's end", "is": "a minimum", "energy_eV": 0.54, "lengths_Å": {"Ti65–F68": 2.03, "Ti51–F68": 2.22, "Ti52–F68": 3.69}, "bonded_neighbours_Å": {"Ti51": "F72 2.08, F68 2.22, 10 Ti at 2.77 to 3.15", "Ti52": "F73 2.06, 9 Ti at 2.69 to 3.01", "Ti65": "F68 2.03, F66 2.03, Ti55 2.29, Ti56 3.14, Ti51 3.15, Ti59 3.15, Ti60 3.16, Ti54 3.29, Ti50 3.30", "F68": "Ti65 2.03, Ti56 2.20, Ti51 2.22"}, "loewdin_charges_e": {"Ti51": 0.54, "Ti52": 0.31, "Ti65": 0.56, "F68": -0.53, "mean of all atoms": 0.14}, "moments_muB": {"cell": 16.43, "Ti51": -0.68, "Ti52": -0.68, "Ti65": 0.88, "F68": -0.04}, "work_function_eV": 3.77, "dipole_e_Å": 0.22, "other_bonds_since_the_reactants": "Ti50–Ti65, Ti51–Ti65 and Ti54–Ti65 formed, and Ti55–F66 and Ti60–Ti65 parted"}, {"state": "the surface after the step", "is": "a minimum", "bonded_neighbours_Å": {"Ti51": "F72 2.07, 9 Ti at 2.75 to 2.99", "Ti52": "F73 2.06, 9 Ti at 2.73 to 2.96"}, "loewdin_charges_e": {"Ti51": 0.35, "Ti52": 0.33, "mean of all atoms": 0.15}, "moments_muB": {"cell": 13.68, "Ti51": -0.68, "Ti52": -0.58}, "work_function_eV": 4.06, "cell's_moment_by_method_muB": {"r²SCAN+rVV10": 13.7, "rev-vdW-DF2": 8.0, "RPBE": 12.0}, "dipole_e_Å": 0.02}, {"state": "the leaving gas", "is": "a molecule of TiF₂", "lengths_Å": {"Ti65–F68": 1.79}, "bonded_neighbours_Å": {"Ti65": "F68 1.79, F66 1.79", "F68": "Ti65 1.79"}, "bader_charges_e": {"Ti65": 1.41, "F68": -0.7}, "loewdin_charges_e": {"Ti65": 1.09, "F68": -0.49, "mean of all atoms": 0.04}, "moments_muB": {"molecule": 2.0, "Ti65": 1.98}, "homo_lumo_gap_eV": {"r²SCAN+rVV10": 1.39}}]}, "structures": {"about": "Positions in Å of the reacting groups and the atoms that hold them, with the vacuum along +z. The minima and saddles are r²SCAN+rVV10's. The slab is periodic in its plane, so two bonded atoms may be printed a cell apart.", "the path's start": "Ti50 0.06 3.45 13.04; Ti51 -1.40 5.93 13.01; Ti52 -2.92 8.47 12.90; Ti54 2.93 3.46 13.10; Ti55 1.38 5.95 12.47; Ti56 0.02 8.42 13.05; Ti59 4.30 5.92 13.00; Ti60 2.90 8.30 12.88; Ti65 1.90 6.07 14.71; F66 3.51 4.88 14.70; F68 -1.56 7.64 14.20", "the saddle": "Ti50 0.05 3.46 13.04; Ti51 -1.33 5.90 13.06; Ti52 -2.96 8.50 12.87; Ti54 2.92 3.44 13.12; Ti55 1.42 5.92 12.32; Ti56 0.04 8.41 13.07; Ti59 4.26 5.91 13.07; Ti60 2.88 8.32 12.85; Ti65 1.54 6.02 14.57; F66 3.27 4.95 14.73; F68 -0.76 7.23 14.56", "the path's end": "Ti50 0.07 3.47 13.03; Ti51 -1.33 5.95 13.18; Ti52 -2.93 8.46 12.77; Ti54 2.94 3.43 13.11; Ti55 1.43 5.91 12.27; Ti56 -0.01 8.39 13.16; Ti59 4.28 5.91 13.06; Ti60 2.87 8.31 12.86; Ti65 1.51 6.02 14.55; F66 3.23 4.95 14.72; F68 -0.25 6.98 14.84"}, "notes_on_the_results": {"doubts": ["Another form of this site rearranged as DFT relaxed it, and ended 0.16 eV below the one from which the first paths were sought.", "This slab's lowest state is magnetic in r²SCAN+rVV10, and more weakly so in RPBE, which wasn't checked against a measurement.", "The program warned of the electronic state or energy of the surface after the step (changed order)."]}, "run_times": ["search for an adatom's site with the learned potential PET-MAD and D3(BJ), 2 runs (75 atoms): 264 to 346 s each on 16 vCPUs (AMD EPYC, Intel Xeon).", "r²SCAN+rVV10 relaxation, with the learned potential PET-MAD choosing the steps, 12 runs (72 to 75 atoms): 502 to 3,092 s each on 32 vCPUs (AMD EPYC, AMD EPYC 9755, Intel Xeon, Intel Xeon 6975P-C).", "r²SCAN+rVV10 single point, with a search for lower electronic states, 14 runs (72 to 75 atoms): 343 to 3,702 s each on 32 vCPUs (AMD EPYC, AMD EPYC 9755, Intel Xeon).", "r²SCAN+rVV10 relaxations of a molecule in the DFT code, from several shapes and spins (3 atoms): 614 s on 8 vCPUs (AMD EPYC).", "starts for a second search with the learned potential PET-MAD and D3(BJ), 2 runs (75 atoms): 155 to 174 s each on 8 vCPUs (AMD EPYC, Intel Xeon).", "searches for saddles and their ends with a learned potential, and not DFT, 7 runs (75 atoms): 12 to 73 s each on one shared H100.", "single points on a second search's paths with the learned potential PET-MAD and D3(BJ), 2 runs (75 atoms): 36 to 45 s each on 4 vCPUs (Intel Xeon).", "search for the step's paths with the learned potential PET-MAD and D3(BJ), 2 runs (75 atoms): 230 to 494 s each on 16 vCPUs (AMD EPYC).", "r²SCAN+rVV10 search for saddles and their ends in the DFT code, with the learned potential PET-MAD choosing the steps (75 atoms): 13,621 s on 32 vCPUs (Intel Xeon).", "relaxations with the learned potential PET-MAD and D3(BJ) (72 atoms): 278 s on 8 vCPUs (AMD EPYC).", "r²SCAN+rVV10 relaxation of a molecule in the DFT code, with the learned potential PET-MAD choosing the steps, 2 runs (3 atoms): 200 to 265 s each on 8 vCPUs (Intel Xeon).", "r²SCAN+rVV10 single point of a molecule in the DFT code, with a search for lower electronic states, 2 runs (3 atoms): 60 to 133 s each on 8 vCPUs (AMD EPYC, Intel Xeon).", "rev-vdW-DF2 single point of a molecule in the DFT code, with a search for lower electronic states (3 atoms): 99 s on 8 vCPUs (Intel Xeon).", "RPBE single point of a molecule in the DFT code, with a search for lower electronic states (3 atoms): 74 s on 8 vCPUs (Intel Xeon).", "rev-vdW-DF2 single point, with a search for lower electronic states, 2 runs (75 atoms): 1,018 to 1,376 s each on 32 vCPUs (AMD EPYC 9755).", "RPBE single point, with a search for lower electronic states, 2 runs (75 atoms): 482 to 535 s each on 32 vCPUs (AMD EPYC 9755).", "rev-vdW-DF2 single points on 3 structures in the DFT code, with a search for lower electronic states (75 atoms): 2,861 s on 32 vCPUs (AMD EPYC).", "RPBE single points on 3 structures in the DFT code, with a search for lower electronic states (75 atoms): 2,488 s on 32 vCPUs (Intel Xeon).", "r²SCAN+rVV10 force constants by finite differences in the DFT code, 4 runs (72 to 75 atoms): 2,449 to 4,077 s each on 32 vCPUs (AMD EPYC, AMD EPYC 9755, Intel Xeon).", "r²SCAN+rVV10 force constants by finite differences in the DFT code (3 atoms): 519 s on 8 vCPUs (Intel Xeon).", "search for paths from an adatom's other sides with the learned potential PET-MAD and D3(BJ) (75 atoms): 508 s on 16 vCPUs (Intel Xeon).", "relaxations with a learned potential, and not DFT (75 atoms): 1 s on one shared H100.", "r²SCAN+rVV10 rough relaxation of a proposed saddle across its mode in the DFT code, with the learned potential PET-MAD choosing the steps, 2 runs (75 atoms): 964 to 1,181 s each on 32 vCPUs (AMD EPYC 9755).", "r²SCAN+rVV10 rough relaxation of a proposed minimum in the DFT code, with the learned potential PET-MAD choosing the steps (75 atoms): 978 s on 32 vCPUs (AMD EPYC 9755)."]}